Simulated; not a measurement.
{"material": "amorphous Hf₆₁Y₃₁Si₈ oxynitride with 8% N", "family": "amorphous high-κ oxides", "design": {"base": "Hf", "second": "Y", "second_percent": 31, "third": "Si", "third_percent": 8, "fourth": null, "fourth_percent": 0, "nitrogen": 8}, "nominal_atomic_percent": {"Hf": 21.99, "N": 5.12, "O": 58.84, "Si": 2.88, "Y": 11.18}, "method": "The learned potential PET-MAD-S 1.6 cooled 6 melts of about 98 atoms (starting temperature 4200 to 4500 K) at 93 to 300 K/ps, with its pressure corrected to DFT's, to 45% of their starting temperature, and then to 300 K in a few ps. r²SCAN+rVV10 then relaxed each glass's atoms and volume at 0 K. Springs kept the hot anions from pairing. So fast a quench leaves more disorder than a real glass has, and the composition may really crystallise or unmix. VASP then calculated the cells in r²SCAN+rVV10 at one k-point, without spin. A cell counts as relaxed if no force is over 0.15 eV/Å. A learned potential proposes how the ions follow a strain or a field, and directions in which it slides are pinned. That can leave one cell's modulus a fifth too high. The moduli are Voigt's averages, an upper bound. Neighbours are counted within 1.32 times the cation's usual distance to its three nearest anions, and their means are over the cations. The mean bond length averages each kind of bond's median. The formation energy is from the elements' crystals and molecules, whose runs had their own cutoff and k-meshes, with no correction. The electrons' responses are plain r²SCAN's. The spectrum is of independent electrons on a finer mesh, with the empty bands raised by HSE06's shift. Tauc's line is fitted where α is 30,000 to 200,000 per cm, and no gap is given where it ends well below the cells' lowest transitions. The index is at 633 nm, from ε∞ in a finite field, with that spectrum's dispersion.", "check_against_measurements": {"summary": "Against measurements on dense films and bulk glasses of oxides and oxynitrides, this method's mean error, and its root-mean-square error in a change, were: density 1% low and 5% (45 cases); Young's modulus 18% low and 21% (29 cases); index 1% high and 3% (34 cases); dielectric constant κ 3% low and 37% (76 cases); Tauc gap 13% low and 23% (31 cases, and 1 with no value). Over amorphous materials of all sorts, they were 1% high and 2% for 50 bond lengths, and 1% high and 13% for 53 coordination numbers. No formation energy or thermal conductivity was compared.", "properties": {"density": {"bar": "met", "least_change_taken_as_resolved": "12%"}, "Young's modulus": {"bar": "missed, with an error in a change of 21% (23% among films), against a bar of 11% and 64% for predicting no change", "least_change_taken_as_resolved": "26%"}, "refractive index": {"bar": "missed, with an error in a change of 4.1% among films, against a bar of 3.5% and 19% for predicting no change", "least_change_taken_as_resolved": "7%"}, "dielectric constant κ": {"bar": "missed, with an error in a change of 37% (45% among films), against a bar of 15% and 90% for predicting no change", "least_change_taken_as_resolved": "57%"}, "Tauc gap": {"bar": "missed, with an error in a change of 23%, against a bar of 9% and 39% for predicting no change", "least_change_taken_as_resolved": "26%"}, "mean bond length": {"bar": "missed, with an error in a change of 2.7% among films, against a bar of 2% and 22% for predicting no change", "least_change_taken_as_resolved": "4%"}, "mean coordination number": {"bar": "missed, with an error in a change of 13% (15% among films), against a bar of 10% and 69% for predicting no change", "least_change_taken_as_resolved": "17%"}}}, "density_g_per_cm3": {"mean": 7.573, "standard_error": 0.025, "cells": 6}, "youngs_modulus_gpa": {"mean": 128.422, "standard_error": 4.497, "cells": 5}, "refractive_index": {"mean": 2.057, "standard_error": 0.002, "cells": 4}, "static_dielectric_constant": {"mean": 17.418, "standard_error": 0.566, "cells": 4}, "tauc_gap_ev": {"mean": 4.629, "standard_error": 0.122, "cells": 4}, "mean_coordination": {"mean": 6.075, "standard_error": 0.031, "cells": 6}, "mean_bond_length_angstrom": {"mean": 2.148, "standard_error": 0.002, "cells": 6}, "formation_energy_ev_per_atom": {"mean": -3.54, "standard_error": 0.006, "cells": 6}, "reuss_lower_bound_on_youngs_modulus_gpa": 116.146, "neighbours": {"Hf": {"N": {"number": 0.677, "median_distance_angstrom": 2.149}, "O": {"number": 5.431, "median_distance_angstrom": 2.097}}, "N": {"Hf": {"number": 2.933, "median_distance_angstrom": 2.149}, "Si": {"number": 0.267, "median_distance_angstrom": 1.667}, "Y": {"number": 0.733, "median_distance_angstrom": 2.446}}, "O": {"Hf": {"number": 2.029, "median_distance_angstrom": 2.097}, "Si": {"number": 0.175, "median_distance_angstrom": 1.643}, "Y": {"number": 1.175, "median_distance_angstrom": 2.303}}, "Si": {"N": {"number": 0.471, "median_distance_angstrom": 1.667}, "O": {"number": 3.588, "median_distance_angstrom": 1.643}}, "Y": {"N": {"number": 0.333, "median_distance_angstrom": 2.446}, "O": {"number": 6.197, "median_distance_angstrom": 2.303}}}, "spectrum": {"note": "Near and below the gap it includes the defect states that so fast a quench leaves.", "photon_energy_ev": [3.6, 4.1, 4.6, 5.1, 5.6, 6.1, 6.6, 7.1, 7.6], "epsilon_2": [0.0, 0.0, 0.023, 0.176, 0.76, 1.505, 2.375, 3.321, 4.285]}, "notes_on_the_results": {"remarks": ["1 of the 6 melts showed Bragg peaks at first, and ended amorphous only when cooled again, faster.", "Cell 5 gave no elastic constants. They came out unstable, which this method's noise can cause.", "HSE06's highest filled and lowest empty levels at Γ, which may be a defect's, lie 4.80, 4.70, 4.38, 4.92 eV apart in the cells. It puts the six levels on each side of the gap 0.96 eV further apart, on average, than r²SCAN does.", "Tauc's line is fitted to the cells' mean r²SCAN spectrum of independent electrons, raised by that much, where α is 30,000 to 200,000 cm⁻¹. α first reaches 10,000 cm⁻¹ at 4.95 eV and 100,000 cm⁻¹ at 5.70 eV.", "The cells' own indices are 2.053, 2.057, 2.055, 2.062, and those cells' mean density is 7.612 g/cm³."]}, "run_times": ["melt and quench on the learned potential PET-MAD-S 1.6 (with VASP's single points, to correct its pressure), 6 runs (97 to 100 atoms): 4,860 to 9,327 s each on 4 vCPUs (AMD EPYC, Intel Xeon).", "r²SCAN+rVV10 relaxation in VASP, 6 runs (97 to 100 atoms): 316 to 984 s each on 16 vCPUs (AMD EPYC, Intel Xeon).", "r²SCAN response to a field in VASP, 4 runs (97 to 100 atoms): 1,032 to 2,131 s each on 16 vCPUs (AMD EPYC, Intel Xeon).", "r²SCAN+rVV10 force constants in VASP, 4 runs (97 to 100 atoms): 682 to 1,213 s each on 16 vCPUs (AMD EPYC, Intel Xeon).", "r²SCAN+rVV10 elastic constants in VASP, 5 runs (97 to 100 atoms): 964 to 1,783 s each on 16 vCPUs (AMD EPYC, Intel Xeon).", "HSE06 levels in VASP, 4 runs (97 to 100 atoms): 280 to 319 s each on 16 vCPUs (AMD EPYC, Intel Xeon).", "r²SCAN optical spectrum in VASP, 4 runs (97 to 100 atoms): 580 to 1,190 s each on 16 vCPUs (AMD EPYC).", "r²SCAN+rVV10 elastic constants in VASP, with no result: 866 s on 16 vCPUs (AMD EPYC)."]}